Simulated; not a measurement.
{"formula": "LiGaSi2O6", "space_group": "C2/c", "property": "electric field gradients and quadrupole couplings", "method": {"name": "r²SCAN", "program": "dft", "known_error": "In our tests on 74 crystals, 83 quadrupole couplings of various elements lay typically 10% from the measured ones, and within 25% four times in five, though small ones can be far off."}, "notes": ["The gradients are for atoms at rest. Vzz is the tensor's principal value of largest size. A coupling is the size of eQVzz/h, for the isotope's tabulated quadrupole moment Q (Stone, IAEA, INDC(NDS)-0833, 2021). A site's number counts its element's sites in the structure's order.", "The remaining notes are on the crystal's structure and ground state.", "The gap in r²SCAN is typically 20 to 30% too narrow, by our tests."], "structure": {"cell": {"a": 9.563, "b": 8.594, "c": 5.274, "beta": 110.34}, "sites": [["Li", "4e", 0, 0.243, 0.25], ["Ga", "4e", 0, 0.5987, 0.25], ["Si", "8f", 0.2026, 0.0912, 0.7383], ["O", "8f", 0.114, 0.4159, 0.1444], ["O", "8f", 0.133, 0.2616, 0.6707], ["O", "8f", 0.1432, -0.0034, 0.4537]], "relaxed_in": "r²SCAN", "starting_structure": "a measured one from the Crystallography Open Database"}, "values": {"sites": {"Li": {"Vzz_1e21_V_per_m2": -0.095, "asymmetry": 0.33, "isotope": "7Li", "quadrupole_coupling_size_MHz": 0.092, "highest_NQR_line_MHz": 0.047}, "Ga": {"Vzz_1e21_V_per_m2": -1.57, "asymmetry": 0.4, "Vzz_axis": "at 42° to its shortest bond (to O)", "isotope": "69Ga", "quadrupole_coupling_size_MHz": 6.49, "highest_NQR_line_MHz": 3.33}, "Si": {"Vzz_1e21_V_per_m2": -2.41, "asymmetry": 0.38}, "O1": {"Vzz_1e21_V_per_m2": -5.98, "asymmetry": 0.63, "isotope": "17O", "quadrupole_coupling_size_MHz": 3.7, "highest_NQR_line_MHz": 1.04}, "O2": {"Vzz_1e21_V_per_m2": 7.67, "asymmetry": 0.17, "isotope": "17O", "quadrupole_coupling_size_MHz": 4.75, "highest_NQR_line_MHz": 1.42}, "O3": {"Vzz_1e21_V_per_m2": 8.46, "asymmetry": 0.1, "isotope": "17O", "quadrupole_coupling_size_MHz": 5.24, "highest_NQR_line_MHz": 1.57}}}, "ground_state": {"method": "r²SCAN", "program": "dft", "energy_above_hull_meV_per_atom": 13, "magnetic_order": "none"}, "notes_on_the_results": {"notes": ["By Löwdin's projections, Ga's p orbital along the axis of Vzz holds 0.43 electrons, and the two across it 0.42 each on average. These counts move charge from anions to cations, so they compare only between sites with like neighbours, and to about 0.03 electron. In our tests an imbalance of under 0.2 electron followed the gradient poorly."]}, "run_times": {"this_property": ["r²SCAN single point with electric field gradients (20 atoms, 196 k-points): 6 s on 16 vCPUs (AMD EPYC).", "r²SCAN single point (20 atoms, 196 k-points): 8 s on 16 vCPUs (AMD EPYC).", "Together these used 3.7 vCPU-minutes."]}}